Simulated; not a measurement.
{"formula": "Cs2SiP2", "space_group": "Ibam", "property": "electric field gradients and quadrupole couplings", "method": {"name": "r²SCAN+rVV10", "program": "dft", "known_error": "In our tests on 74 crystals, 83 quadrupole couplings of various elements lay typically 10% from the measured ones, and within 25% four times in five, though small ones can be far off."}, "notes": ["The gradients are for atoms at rest. Vzz is the tensor's principal value of largest size. A coupling is the size of eQVzz/h, for the isotope's tabulated quadrupole moment Q (Stone, IAEA, INDC(NDS)-0833, 2021).", "The remaining notes are on the crystal's structure and ground state.", "The gap in r²SCAN+rVV10 is typically 20 to 30% too narrow, by our tests."], "caution": "Some of these results are doubtful; see the notes after them.", "values": {"sites": {"Cs": {"Vzz_1e21_V_per_m2": -6.81, "asymmetry": 0.64, "Vzz_axis": "towards a neighbouring P", "isotope": "133Cs", "quadrupole_coupling_size_MHz": 0.564, "highest_NQR_line_MHz": 0.116}, "Si": {"Vzz_1e21_V_per_m2": -0.59, "asymmetry": 0.58}, "P": {"Vzz_1e21_V_per_m2": 6.4, "asymmetry": 0.8}}}, "structure": {"cell": {"a": 7.413, "b": 14.144, "c": 6.171}, "sites": [["Cs", "8j", 0.1624, 0.351, 0], ["Si", "4a", 0, 0, 0.25], ["P", "8j", 0.153, 0.0874, 0]], "relaxed_in": "r²SCAN+rVV10", "starting_structure": "a measured one from the Crystallography Open Database"}, "ground_state": {"method": "r²SCAN+rVV10", "program": "dft", "energy_above_hull_meV_per_atom": 0, "magnetic_order": "none"}, "notes_on_the_results": {"notes": ["Where the asymmetry is near 1, Vzz's sign and axis say little."]}, "run_times": {"this_property": ["r²SCAN+rVV10 single point with electric field gradients (10 atoms, 135 k-points): 18 s on 4 vCPUs (AMD EPYC)."]}}